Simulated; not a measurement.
{"formula": "Ca3Cu4Ga4", "space_group": "I-43m", "property": "electric field gradients and quadrupole couplings", "method": {"name": "r²SCAN", "program": "dft", "known_error": "In our tests on 74 crystals, 83 quadrupole couplings of various elements lay typically 10% from the measured ones, and within 25% four times in five, though small ones can be far off."}, "notes": ["The gradients are for atoms at rest. Vzz is the tensor's principal value of largest size. A coupling is the size of eQVzz/h, for the isotope's tabulated quadrupole moment Q (Stone, IAEA, INDC(NDS)-0833, 2021)."], "caution": "Some of these results are doubtful; see the notes after them.", "structure": {"cell": {"a": 7.473}, "sites": [["Ca", "6b", 0, 0.5, 0.5], ["Cu", "8c", 0.1225, 0.1225, 0.1225], ["Ga", "8c", 0.3023, 0.3023, 0.3023]], "relaxed_in": "r²SCAN", "starting_structure": "a calculated one from the Alexandria database"}, "values": {"sites": {"Ca": {"Vzz_1e21_V_per_m2": -3.66, "asymmetry": 0.0, "isotope": "43Ca", "quadrupole_coupling_size_MHz": 3.61, "highest_NQR_line_MHz": 0.774}, "Cu": {"Vzz_1e21_V_per_m2": -1.45, "asymmetry": 0.0, "Vzz_axis": "along ⟨111⟩ (towards a neighbouring Ga)", "isotope": "63Cu", "quadrupole_coupling_size_MHz": 7.73, "highest_NQR_line_MHz": 3.87}, "Ga": {"Vzz_1e21_V_per_m2": -9.61, "asymmetry": 0.0, "isotope": "69Ga", "quadrupole_coupling_size_MHz": 39.7, "highest_NQR_line_MHz": 19.9}}}, "ground_state": {"method": "r²SCAN", "program": "dft", "energy_above_hull_meV_per_atom": 30, "magnetic_order": "none"}, "notes_on_the_results": {"notes": ["Among the atoms of Cu, Vzz lies along 4 different directions.", "By Löwdin's projections, Cu's d orbitals hold 9.70 electrons, and dxy + dx²−y² − (dxz + dyz)/2 − dz² is +0.02, with z along the axis of Vzz. These counts move charge from anions to cations, so they compare only between sites with like neighbours, and to about 0.03 electron. A positive imbalance makes Vzz more positive, but uneven p orbitals, which aren't counted, often outweigh it.", "At Ca and Ga, a coarser mesh of k-points may change the gradient by up to a quarter, or by 0.04 × 10²¹ V/m² where it is small."]}, "run_times": {"this_property": ["r²SCAN single point with electric field gradients, 2 runs (11 atoms): 24 s (8×8×8 k-mesh) and 35 s (10×10×10 k-mesh) on 4 vCPUs (AMD EPYC).", "r²SCAN single point (11 atoms, 8×8×8 k-mesh): 28 s on 4 vCPUs (AMD EPYC).", "Together these used 5.8 vCPU-minutes."]}}